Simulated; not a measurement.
{"reaction": "[Co(C₂HO₄)(H₂O)₅]²⁺ ⇌ [Co(C₂O₄)(H₂O)₄]⁺ + H₂O + H⁺", "what": "Loss of a proton from Co(III) with 1 × oxalate, at a net charge of +2", "ligand": {"name": "oxalate", "as_a_neutral_molecule": "C₂H₂O₄", "SMILES_without_its_movable_protons,_and_with_its_donors_numbered": "[O-:1]C(=[O:2])C([O-:3])=[O:4]"}, "about": "An equilibrium in water at 25 °C and infinite dilution, of the sort that decides what wet etches, cleans and polishes dissolve and keep in solution. A complex here has one central atom, and is given in its lowest form found, with whatever number of bound waters that has. Ions and ligands are crossed to fill series, so many of these species would really precipitate, polymerise or react further, or form too slowly to be seen, and none of that is considered.", "series": ["Loss of a proton from M(III) with 1 × oxalate, at a net charge of +2", "Loss of a proton from Co(III) with 1 × L, at a net charge of +2", "Loss of a proton from Co(III) with n × oxalate, at a net charge of +4 − 2n", "Loss of a proton from Co(III) with 1 × oxalate, at a net charge of q"], "method": {"solvent": "There are two models of the water, both inside a continuum. The fuller one gives each solute 12 explicit outer waters, beyond any that are bound to its centre. The other has no outer waters. The continuum has no hydrogen bonds, and hydrates small or highly charged ions too weakly, so without outer waters a reaction that neutralises charge is often too favourable by many powers of ten.", "structures": "The learned potential OrbMol-v2, with a cheap continuum and corrections from DFT, searched the number of bound waters, the donors, the protons' places, the shape and the conformation. The lowest forms were then relaxed in B3LYP-D4 by PySCF, in C-PCM water with SMD's radii, with def2-SVP on H to F, def2-TZVP on heavier atoms (less the main groups' f functions), and diffuse functions on N, chalcogens and halogens. They were ranked by their free energy in ωB97M-V, the main method, less 8 kJ/mol for each bound water, which is our estimate of its gain from outer waters. The lowest was given outer waters, as were any close second and any likely form with one or two more bound waters, which may last only among outer ones. The lowest of those was then taken, by that method and the potential's vibrations, or by DFT's own where those were in doubt. It's used in every method. The model with no outer waters uses the form from which that cluster was begun, which needn't be its own lowest. Except under its clusters, a species is described below as it is with no outer waters.", "outer_waters": "The learned potential searched about 250 arrangements of the outer waters on that form, and B3LYP-D4 relaxed the whole of the likeliest cluster in which the solute keeps its protons and ligands. Its vibrations are from one-sided differences of DFT's forces, less the potential's estimate of their anharmonic error. A solute X has the chemical potential of X(H₂O)₁₂, less that of (H₂O)₁₂ at a twelfth of the liquid's concentration. One minimum so stands for the liquid's many arrangements. Bound waters may come off as it relaxes, which leaves more than 12 outer ones, and those further ones are subtracted at water's own chemical potential. The solute's conformation isn't searched again among the waters, so it may keep an inner hydrogen bond that they would really open. A free ligand, or an ion with only water's ligands, usually has the mean of two or three independent searches. Any CCSD(T) value with outer waters is ωB97M-V's, plus what CCSD(T) changes in the reaction without them, in which each proton is for this counted as H₃O⁺ less H₂O. There is none if a species has another form among the waters.", "free_energies": "All methods share the terms for nuclear motion: a rigid rotor with B3LYP-D4's unscaled harmonic vibrations, from differences of its forces, with Grimme's free-rotor entropy for modes under about 100 cm⁻¹. Small imaginary wavenumbers, which waters' nearly free turns often give, count as real. The terms include the spin's multiplicity and the symmetry number, which for a complex and its clusters is that of its donors on the nearest ideal polyhedron, halved if it's chiral and its ligand isn't. A linear complex has the whole molecule's, if that is larger. Other forms, conformers and orbital degeneracy aren't counted. Solutes are at 1 mol/L, and water is the pure liquid.", "stand_ins": "So it searched again, with a closed-shell element standing in for the centre, for the forms of [Co(C₂HO₄)(H₂O)₅]²⁺, and for the forms of [Co(C₂O₄)(H₂O)₄]⁺. DFT relaxed both results with the real element, and the second was taken if it was clearly lower or a new form.", "energies": "Final energies are single points by PySCF, in the def2-TZVPD basis with density fitting, in SMD's continuum of water at 25 °C, with SMD18's radii for Br and I and at least 2 Å for each metal. Elements past Kr have def2's scalar-relativistic core potentials, and there is no other relativity, no spin–orbit coupling and no counterpoise correction. The second continuum is C-PCM, with 1.2 times the van der Waals radii (1.32 Å for H, and at least 2.4 Å for metals) and no surface tensions. The values in a vacuum are on the same structures. There most ions with two or more negative charges don't bind their last electrons, which only the basis holds in. CCSD(T) is a composite estimate of its basis limit in a vacuum, with ωB97M-V's solvation energy added: Hartree–Fock in quadruple zeta, MP2's correlation extrapolated from triple and quadruple zeta (both by PySCF), and Psi4's DLPNO-CCSD(T) less its local MP2 in triple zeta, with its normal cut-offs, but for a tight one on pairs and looser ones on triples. The bases are jun-cc-pV(n+d)Z for H, B to F and Al to Cl, cc-pwCVnZ for the d block, and aug-cc-pwCVnZ less its highest diffuse shell for the heavier p block, with core potentials from Cu on. The d block's outer cores and the heavier p block's d shells are correlated, and other cores are frozen. On 14 small reactions of ours, the local approximation was 0.014 eV (0.6% of their mean size) from canonical CCSD(T) on average, and at most 0.04 eV (3%), and bound every complex a little too weakly.", "water": "With outer waters, a water molecule's chemical potential is the step from (H₂O)₁₂ to (H₂O)₁₃, by the means of about 16 searches of each. Without them, it's that of one molecule in the continuum, at 55.34 mol/L.", "protons": "With outer waters, the proton's chemical potential is calculated, as the step from (H₂O)₁₂ to H⁺(H₂O)₁₂. Without them it isn't calculated: its hydration free energy is −1112.5 kJ/mol, which Tissandier and colleagues derived from measurements (as given by Kelly, Cramer and Truhlar, J. Phys. Chem. B 111, 408).", "properties": "Charges, spins and Wiberg's bond orders are of ωB97M-V's orbitals in SMD, in intrinsic atomic orbitals that are built on the free atoms' Hartree–Fock orbitals. The frontier levels are that calculation's too, where the lowest empty one is often a diffuse state, and the dipole is about the centre of mass.", "tests": "Of 464 species that were searched again with twice the starts, 13 came out over 14 kJ/mol lower with outer waters, which is 2.5 powers of ten in a constant, and 13 as much higher. The largest fall was 25 kJ/mol. Of 925 searches of outer waters on ions that had several, 1 ended over 25 kJ/mol above their middle one, or the lower of two. Such a stray is left out, but wouldn't be noticed in a complex with a ligand, which nearly always has only one. In 189 reactions with no outer waters, ωB97M-V/def2-QZVPPD was 2.9 kJ/mol from the main method on average (4.2% of their free energies' mean size). In 189 reactions with no outer waters, ωB97M-V by Psi4 was 0.9 kJ/mol from the main method on average (1.3% of their free energies' mean size).", "runs": "The runs below include those on rival forms, whose warnings needn't apply to the forms that are used."}, "doubts": ["Some of these results are doubtful; see the notes after them."], "results": [{"model": "with 12 outer waters", "equation": "[Co(C₂HO₄)(H₂O)₅]²⁺ ⇌ [Co(C₂O₄)(H₂O)₄]⁺ + H₂O + H⁺", "known_error": "Against 183 pKa values of complexes and oxoacids that were measured, or follow from measured constants, ωB97M-V's values with 12 outer waters were 1.6 powers of ten off on average (26% of their mean size), with a mean error of −0.3. The other methods' average misses were: PBE0-D3(BJ) 2.2, r²SCAN-D4 2.6, CCSD(T) 2.1 (on 81). Between like-charged cases that differ only in the ion or the ligand, the 1548 changes were off by 55% of their measured mean size, and 90% of the 1221 of a power of ten or more had the right sign. Within one oxidation state, the 563 changes were off by 80% of their measured mean size, and 85% of the 362 of a power of ten or more had the right sign. The check of ωB97M-V, whose marks were 2 powers of ten, 50% and 85%, was missed. For the 27 with this case's charges, the mean error was −0.4, with a standard deviation of 1.6. Too few have this ion or this ligand to give an error for those.", "scatter": "Independent searches of one solute's outer waters scatter by about 6 kJ/mol, which here is a standard deviation of about 1.4 in the value.", "pKa": {"ωB97M-V": -6.1, "PBE0-D3(BJ)": -6.4, "r²SCAN-D4": -7.3, "CCSD(T)": -9.8}, "agreement": "The 4 methods agree in sign, and span 3.7, or 61% of ωB97M-V's value. They share the structures and the model of the water, whose errors aren't in that spread."}, {"model": "with no outer waters", "equation": "[Co(C₂HO₄)(H₂O)₅]²⁺ ⇌ [Co(C₂O₄)(H₂O)₄]⁺ + H₂O + H⁺", "known_error": "Against 184 pKa values of complexes and oxoacids that were measured, or follow from measured constants, ωB97M-V's values with no outer waters were 3.7 powers of ten off on average (61% of their mean size), with a mean error of −1.6. The other methods' average misses were: PBE0-D3(BJ) 3.7, r²SCAN-D4 3.6, LC-ωPBE-D3(BJ) 3.8, CCSD(T) 4.3 (on 98). Between like-charged cases that differ only in the ion or the ligand, the 1583 changes were off by 91% of their measured mean size, and 87% of the 1256 of a power of ten or more had the right sign. Within one oxidation state, the 564 changes were off by 118% of their measured mean size, and 85% of the 363 of a power of ten or more had the right sign. The check of ωB97M-V, whose marks were 2 powers of ten, 50% and 85%, was missed. For the 27 with this case's charges, the mean error was −3.1, with a standard deviation of 2.6. Too few have this ion or this ligand to give an error for those.", "pKa": {"ωB97M-V": -13.4, "PBE0-D3(BJ)": -10.9, "r²SCAN-D4": -12.0, "LC-ωPBE-D3(BJ)": -11.6, "CCSD(T)": -15.5}, "agreement": "The 5 methods agree in sign, and span 4.6, or 34% of ωB97M-V's value. They share the structures and the model of the water, whose errors aren't in that spread.", "in_another_continuum": {"ωB97M-V in C-PCM": -16.4}}], "free_energy's_parts_kJ_per_mol": {"ωB97M-V energy in a vacuum": 651.5, "ωB97M-V SMD solvation": 471.4, "the protons' cited hydration": -1112.5, "B3LYP-D4 nuclear motion, with spin and symmetry": -86.6, "total with no outer waters": -76.2, "ωB97M-V change to the model with outer waters": 41.6, "total with 12 outer waters": -34.6}, "species": [{"species": "[Co(C₂HO₄)(H₂O)₅]²⁺", "spin": "singlet", "spins_tried": ["singlet", "quintet"], "coordination_number": 6, "shape": "octahedral", "opposite_each_other": ["H₂O and H₂O", "H₂O and H₂O", "H₂O and carboxyl O of C₂HO₄"], "bonds_to_the_centre": [{"donor": "carboxyl O of C₂HO₄", "B3LYP-D4_lengths_Å": [1.883], "ωB97M-V_bond_orders": [0.43]}, {"donor": "H₂O", "B3LYP-D4_lengths_Å": [1.906, 1.916, 1.919, 1.926, 1.936], "ωB97M-V_bond_orders": [0.39, 0.36, 0.35, 0.34, 0.32]}], "ωB97M-V_charges_e": {"Co": 1.51, "C₂HO₄": -0.57, "H₂O, on average": 0.21}, "the_ligands'_movable_protons_are_on": {"carboxyl O": 1}, "most_positive_proton": {"on": "O", "ωB97M-V_charge_e": 0.457, "B3LYP-D4_bond_length_Å": 0.976}, "ωB97M-V_levels_eV": {"highest filled": -11.112, "lowest empty": -1.263}, "ωB97M-V_dipole_D": 21.99, "ωB97M-V_SMD_solvation_energy_kJ_per_mol": -1028.3, "CCSD_T1_diagnostic": 0.0259, "B3LYP-D4_zero_point_energy_kJ_per_mol": 445.7, "symmetry_number": 4, "searched": {"relaxations by the learned potential": 660, "constitutions ranked by DFT": 41, "forms that DFT began to relax": 28}, "other_forms": [{"form": "[Co(C₂HO₄)(H₂O)₄]²⁺", "spin": "singlet", "shape": "octahedral", "donors": {"carboxyl O of C₂HO₄": 2, "H₂O": 4}, "the_ligands'_movable_protons_are_on": {"carboxyl O": 1}, "free_energy_above_it_with_no_outer_waters_kJ_per_mol": {"ωB97M-V": -4.7, "PBE0-D3(BJ)": -3.2, "r²SCAN-D4": -1.5, "LC-ωPBE-D3(BJ)": -7.5}}, {"form": "[Co(C₂HO₄)(H₂O)₄]²⁺", "spin": "quintet", "shape": "octahedral", "donors": {"carboxyl O of C₂HO₄": 2, "H₂O": 4}, "the_ligands'_movable_protons_are_on": {"carboxyl O": 1}, "free_energy_above_it_with_no_outer_waters_kJ_per_mol": {"ωB97M-V": 44.4, "PBE0-D3(BJ)": 6.1, "r²SCAN-D4": 39.7, "LC-ωPBE-D3(BJ)": 40.3}}, {"form": "[Co(C₂H₂O₄)(OH)(H₂O)₃]²⁺", "spin": "quintet", "shape": "octahedral", "donors": {"carboxyl O of C₂H₂O₄": 2, "OH": 1, "H₂O": 3}, "the_ligands'_movable_protons_are_on": {"carboxyl O": 2}, "free_energy_above_it_with_no_outer_waters_kJ_per_mol": {"ωB97M-V": 50.2, "PBE0-D3(BJ)": 16.7, "r²SCAN-D4": 50.9, "LC-ωPBE-D3(BJ)": 42.2}}], "B3LYP-D4_harmonic_wavenumbers_cm⁻¹": "27 50 59 80 102 121 143 178 188 197 210 225 233 237 260 284 287 307 388 436 448 454 469 477 496 509 525 604 626 646 652 675 696 707 802 823 833 834 849 865 888 1084 1175 1322 1431 1579 1588 1594 1598 1607 1686 1791 2983 3676 3684 3687 3690 3695 3726 3756 3757 3760 3760", "B3LYP-D4_atoms_Å": "Co 0.000 0.000 0.000; O 1.849 0.010 -0.355; C 2.746 0.637 0.309; O 2.599 1.286 1.345; C 4.177 0.543 -0.291; O 5.113 1.091 0.241; O 4.225 -0.174 -1.398; O 0.132 0.709 1.764; O -1.917 -0.159 0.222; O 0.170 -1.776 0.697; O -0.115 1.814 -0.616; O -0.209 -0.611 -1.815; H -0.781 -1.396 -1.907; H -0.299 1.867 -1.573; H -2.244 0.291 1.023; H -0.536 -2.376 0.389; H 0.046 0.006 2.434; H -0.821 2.323 -0.176; H -2.427 0.216 -0.521; H 1.015 -2.194 0.446; H 0.651 -0.853 -2.205; H 5.140 -0.205 -1.742; H 1.078 1.055 1.832", "forms_compared_with_outer_waters": {"about": "Each is from its own search, and as DFT left it. Their free energies are by ωB97M-V and the learned potential's vibrations, and are unsure by about 10 kJ/mol. ", "forms": [{"form": "[Co(C₂HO₄)(H₂O)₅]²⁺", "spin": "singlet", "shape": "octahedral", "donors": {"carboxyl O of C₂HO₄": 1, "H₂O": 5}, "the_ligands'_movable_protons_are_on": {"carboxyl O": 1}, "free_energy_kJ_per_mol": 0}, {"form": "[Co(C₂HO₄)(H₂O)₄]²⁺", "spin": "singlet", "shape": "octahedral", "donors": {"carboxyl O of C₂HO₄": 2, "H₂O": 4}, "the_ligands'_movable_protons_are_on": {"carboxyl O": 1}, "free_energy_kJ_per_mol": 5}]}, "its_clusters_with_outer_waters": [{"hydrogen_bonds_given_to_the_outer_waters": 10, "hydrogen_bonds_taken_from_them": 3, "ωB97M-V_charge_on_them_e": 0.86, "B3LYP-D4_bonds_to_the_centre_Å": {"carboxyl O of C₂HO₄": [1.906], "H₂O": [1.911, 1.917, 1.92, 1.929, 1.931]}, "ωB97M-V_chemical_potential_less_that_with_no_outer_waters_kJ_per_mol": -86.9}], "the_first_cluster's_B3LYP-D4_atoms_Å": "Co 0.000 0.000 0.000; O 1.864 0.299 -0.257; C 2.755 0.569 0.610; O 2.609 0.720 1.828; C 4.189 0.732 0.027; O 5.131 0.975 0.754; O 4.249 0.589 -1.276; O 0.006 0.571 1.844; O -1.895 -0.233 0.168; O 0.411 -1.802 0.522; O -0.308 1.822 -0.553; O -0.045 -0.483 -1.849; H -0.592 -1.312 -2.035; H -0.877 1.868 -1.368; H -2.242 -0.911 0.812; H -0.346 -2.448 0.402; H -0.397 -0.083 2.501; H -0.779 2.344 0.157; H -2.424 -0.312 -0.676; H 1.167 -2.189 -0.032; H 0.866 -0.641 -2.219; H 5.202 0.706 -1.637; H 0.972 0.659 2.084; O 6.617 0.913 -2.250; H 7.311 0.557 -1.671; H 6.732 0.448 -3.095; O -0.950 -1.095 3.630; H -1.048 -0.692 4.527; H -0.186 -1.720 3.666; O -1.562 -3.559 0.221; H -1.366 -4.471 0.483; H -2.174 -3.191 0.903; O -3.291 -0.276 -2.105; H -4.243 -0.112 -2.022; H -2.899 0.551 -2.474; O 2.420 -0.966 -2.809; H 3.055 -0.349 -2.389; H 2.656 -1.018 -3.747; O -1.860 1.980 -2.780; H -1.325 1.903 -3.587; H -2.331 2.824 -2.868; O -1.196 0.047 6.099; H -2.085 -0.021 6.483; H -1.010 0.999 6.083; O -2.844 -1.967 1.963; H -3.759 -1.841 2.254; H -2.255 -1.698 2.717; O 2.361 -2.869 -0.843; H 2.130 -3.762 -1.143; H 2.439 -2.325 -1.661; O -1.350 3.025 1.588; H -1.010 2.233 2.051; H -2.315 2.975 1.674; O -1.628 -2.504 -2.350; H -2.405 -1.908 -2.382; H -1.700 -2.968 -1.486; O 1.271 -2.578 3.121; H 1.218 -3.545 3.146; H 1.078 -2.337 2.190"}, {"species": "[Co(C₂O₄)(H₂O)₄]⁺", "spin": "singlet", "spins_tried": ["singlet", "quintet"], "coordination_number": 6, "shape": "octahedral", "opposite_each_other": ["H₂O and H₂O", "H₂O and carboxyl O of C₂O₄", "H₂O and carboxyl O of C₂O₄"], "bonds_to_the_centre": [{"donor": "carboxyl O of C₂O₄", "B3LYP-D4_lengths_Å": [1.867, 1.867], "ωB97M-V_bond_orders": [0.47, 0.47]}, {"donor": "H₂O", "B3LYP-D4_lengths_Å": [1.927, 1.928, 1.947, 1.947], "ωB97M-V_bond_orders": [0.34, 0.34, 0.29, 0.29]}], "ωB97M-V_charges_e": {"Co": 1.48, "C₂O₄": -1.31, "H₂O, on average": 0.21}, "most_positive_proton": {"on": "O", "ωB97M-V_charge_e": 0.453, "B3LYP-D4_bond_length_Å": 0.975}, "ωB97M-V_levels_eV": {"highest filled": -10.36, "lowest empty": -0.834}, "ωB97M-V_dipole_D": 26.22, "ωB97M-V_SMD_solvation_energy_kJ_per_mol": -526.1, "CCSD_T1_diagnostic": 0.0317, "B3LYP-D4_zero_point_energy_kJ_per_mol": 345.6, "symmetry_number": 2, "searched": {"relaxations by the learned potential": 1100, "constitutions ranked by DFT": 62, "forms that DFT began to relax": 30}, "other_forms": [{"form": "[Co(C₂HO₄)(OH)(H₂O)₃]⁺", "spin": "quintet", "shape": "octahedral", "donors": {"carboxyl O of C₂HO₄": 2, "H₂O": 3, "OH": 1}, "the_ligands'_movable_protons_are_on": {"carboxyl O": 1}, "free_energy_above_it_with_no_outer_waters_kJ_per_mol": {"ωB97M-V": 51.3, "PBE0-D3(BJ)": 15.6, "r²SCAN-D4": 46.0, "LC-ωPBE-D3(BJ)": 47.8}}], "B3LYP-D4_harmonic_wavenumbers_cm⁻¹": "42 74 83 99 150 160 190 194 204 216 226 239 262 307 342 346 385 431 464 473 476 492 586 604 606 635 652 677 781 798 805 816 838 844 912 1275 1387 1581 1584 1593 1594 1723 1750 3696 3700 3703 3707 3768 3770 3772 3774", "B3LYP-D4_atoms_Å": "Co 0.000 0.000 0.000; O 0.506 0.147 -1.792; C -0.164 1.050 -2.441; O 0.000 1.327 -3.618; C -1.228 1.768 -1.566; O -1.251 1.344 -0.339; O -1.954 2.639 -2.016; O 1.281 1.361 0.472; O -0.604 -0.192 1.841; O -1.292 -1.337 -0.505; O 1.376 -1.334 0.345; H 0.108 -0.090 2.500; H -1.494 -1.952 0.224; H 0.885 2.085 0.991; H 1.813 -1.632 -0.473; H -1.281 0.468 2.076; H 2.008 1.006 1.016; H -0.986 -1.888 -1.249; H 1.045 -2.141 0.779", "its_clusters_with_outer_waters": [{"hydrogen_bonds_given_to_the_outer_waters": 8, "hydrogen_bonds_taken_from_them": 3, "ωB97M-V_charge_on_them_e": 0.59, "B3LYP-D4_bonds_to_the_centre_Å": {"carboxyl O of C₂O₄": [1.876, 1.906], "H₂O": [1.92, 1.931, 1.933, 1.937]}, "ωB97M-V_chemical_potential_less_that_with_no_outer_waters_kJ_per_mol": -61.4}], "the_first_cluster's_B3LYP-D4_atoms_Å": "Co 0.000 0.000 0.000; O 0.472 0.040 -1.815; C -0.283 0.786 -2.539; O -0.174 0.908 -3.758; C -1.363 1.550 -1.729; O -1.313 1.303 -0.457; O -2.153 2.312 -2.268; O 1.273 1.403 0.311; O -0.552 -0.063 1.856; O -1.267 -1.382 -0.468; O 1.376 -1.298 0.386; H 0.168 -0.445 2.428; H -1.656 -1.817 0.334; H 1.514 1.530 1.279; H 1.861 -1.528 -0.453; H -0.749 0.834 2.276; H 2.125 1.179 -0.168; H -0.791 -2.111 -0.967; H 1.017 -2.161 0.737; O -2.072 3.564 1.032; H -3.036 3.653 1.077; H -1.914 2.779 0.465; O -2.035 -2.458 1.894; H -2.928 -2.703 2.179; H -1.827 -1.604 2.319; O 1.437 -0.929 3.462; H 2.008 -1.593 3.044; H 1.208 -1.294 4.331; O -0.903 2.229 3.084; H -1.377 2.823 2.450; H -1.465 2.159 3.892; O 4.708 -3.671 -2.149; H 5.435 -3.493 -1.532; H 4.432 -4.579 -1.943; O 1.982 -0.879 -4.383; H 1.223 -0.269 -4.255; H 1.664 -1.548 -5.008; O 1.826 1.823 2.872; H 0.909 2.110 3.088; H 1.867 0.907 3.213; O 3.469 0.740 -1.058; H 4.273 0.699 -0.518; H 3.312 -0.184 -1.355; O 2.649 -1.872 -1.900; H 3.389 -2.517 -1.999; H 2.409 -1.549 -2.804; O 0.111 -3.377 -1.615; H 0.970 -2.962 -1.833; H 0.265 -3.778 -0.736; O 0.368 -3.643 1.209; H 0.833 -4.161 1.883; H -0.505 -3.407 1.594; O -2.463 2.022 5.341; H -3.046 1.247 5.320; H -1.937 1.908 6.149"}], "notes_on_the_results": {"doubts": ["[Co(C₂HO₄)(H₂O)₅]²⁺: In a cluster with outer waters: It has an imaginary wavenumber of 123i cm⁻¹, which was counted as real, so it may not be a minimum.", "[Co(C₂O₄)(H₂O)₄]⁺: CCSD's T1 diagnostic is large, at 0.032, so CCSD(T) is less sure than usual."]}, "run_times": ["a search by a learned potential (OrbMol-v2, with a cheap continuum), with single points and forces by B3LYP-D4 in C-PCM water in PySCF, 4 runs (22 to 23 atoms): 373 to 1,413 s each on 16 vCPUs (AMD EPYC, Intel Xeon).", "relaxation of the likeliest forms by B3LYP-D4 in C-PCM water, in PySCF, 5 runs (19 to 23 atoms): 537 to 1,235 s each on 8 vCPUs (AMD EPYC, Intel Xeon).", "a search by a learned potential (OrbMol-v2, with a cheap continuum and a closed-shell stand-in for the centre), with single points and forces by B3LYP-D4 in C-PCM water in PySCF, 2 runs (22 to 23 atoms): 728 to 1,361 s each on 16 vCPUs (AMD EPYC, Intel Xeon).", "relaxation of the likeliest forms by B3LYP-D4 in C-PCM water, in PySCF, 3 runs (22 to 23 atoms): 1,820 to 5,280 s each on 16 vCPUs (AMD EPYC).", "a search by a learned potential (OrbMol-v2, with a cheap continuum), with single points by B3LYP-D4 in C-PCM water in PySCF (3 atoms): 18 s on 8 vCPUs (AMD EPYC).", "relaxation of the likeliest forms by B3LYP-D4 in C-PCM water, in PySCF (3 atoms): 17 s on 4 vCPUs (AMD EPYC).", "vibrations by B3LYP-D4 in C-PCM water, in PySCF (3 atoms): 5 s on 4 vCPUs (AMD EPYC).", "def2-TZVPD single points in PySCF, in four functionals in SMD water, and in ωB97M-V also in C-PCM and a vacuum, 20 runs (3 to 23 atoms): 11 to 4,554 s each on 4 vCPUs (AMD EPYC, Intel Xeon).", "vibrations by B3LYP-D4 in C-PCM water, in PySCF, 7 runs (19 to 23 atoms): 470 to 779 s each on 16 vCPUs (AMD EPYC, Intel Xeon).", "a search of outer waters by a learned potential (OrbMol-v2, with a cheap continuum), 3 runs (55 to 59 atoms): 743 to 1,680 s each on 32 vCPUs (AMD EPYC, Intel Xeon).", "relaxation with outer waters by B3LYP-D4 in C-PCM water, in PySCF, 3 runs (55 to 59 atoms): 1,075 to 1,611 s each on 16 vCPUs (AMD EPYC, Intel Xeon).", "def2-TZVPD single points in PySCF, in three functionals in SMD water, 3 runs (55 to 59 atoms): 1,419 to 1,437 s each on 32 vCPUs (AMD EPYC, Intel Xeon).", "vibrations with outer waters by B3LYP-D4 in C-PCM water, in PySCF, 6 runs (55 to 59 atoms): 1,569 to 3,671 s each on 32 vCPUs (AMD EPYC).", "a search by a learned potential (OrbMol-v2, with a cheap continuum), with single points by B3LYP-D4 in C-PCM water in PySCF, 2 runs (22 atoms): 325 to 623 s each on 16 vCPUs (AMD EPYC)."]}